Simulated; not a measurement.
{"property": "adsorption energy", "adsorbate": "C4F6", "adsorbate_name": "hexafluorobutadiene", "adsorbate_formula": "C4F6", "surface": "bare NiSi(010), in the setting Pnma, whose b is the shortest axis", "series": ["Adsorption of the fluorocarbons on bare NiSi(010), in the setting Pnma, whose b is the shortest axis, changing the carbon frame", "Adsorption of C4F6 on bare silicides and aluminides, changing the compound"], "definition": "The energy of the slab with one adsorbate, less those of the relaxed clean slab and the free adsorbate, so that a negative one means binding. It has no zero-point, thermal or spin–orbit term.", "method": "Plane-wave PAW DFT, with a dipole correction and Gaussian smearing of 0.2 eV, extrapolated to none. r²SCAN+rVV10 relaxed the slabs at a cutoff of 570 eV with a shifted 2×2 mesh, and their energies are single points with a shifted 3×3 mesh. rev-vdW-DF2 and vdW-DF2 each relaxed the lowest structure and its references again, with no search of its own (so a looser form may be lower in it) and with the slab scaled to its own lattice, at 510 eV (570 for vdW-DF2). The free adsorbate is in a box, at Γ with 0.01 eV of smearing, relaxed from a conformer that the learned potential OrbMol chose. The DFT code's cutoffs are the middle of a smooth edge, and its single points have its search for lower electronic states. The slab's runs have no spin.", "slab": "The slab was cut from the bulk crystal, with 5 atomic layers. The lowest 2 are held at the bulk's places. Its cell has 40 Ni and 40 Si, and one adsorbate on one side, which is 0.89 per nm².", "search": "The learned potential PET-MAD with D3 and another learned potential proposed poses from 240 starts and 64 further moves. DFT took a few steps in 13 trials, and went on to relax 3. The search was for the whole molecule, and didn't look for its reactions, whose products may lie much lower. Starts were put in contact, so a barrier may lie between the gas and a structure here.", "known_errors": "This sort of face wasn't checked against measurements. On others r²SCAN+rVV10 mostly bound small adsorbates too strongly, with mean errors of 23% for atoms, radicals and CO on bare metals, 31% for other molecules there and 41% on bare conducting compounds. Against the RPA on its own structures, on Cu, Ru, Mo and TiN, r²SCAN+rVV10 bound molecules more strongly by 0.42 eV on average (44%, in 38 cases), and atoms and radicals by 0.45 eV (12%, in 17). rev-vdW-DF2 did so by 21% and 13%. In 70 random cases, two searches that were at least as thorough as this one differed by over 0.05 eV in five (by up to 1.2 eV, or about 50%), and in a sixth only one of them found a minimum with the molecule whole. So a lower structure is missed in a few per cent or more. In 25 cases, 1.3 to 2 times the area moved the energy by 0.02 eV on average (1%), and 0.19 at most. On ten metallic faces two more held layers moved CO's and O's energies by 0.06 eV on average (2%), and by 0.13 at most.", "notes": ["This five-layer slab takes a (1×2) distortion of up to 0.5 Å, which is calculated and not a measured one, and an adsorbate can change it.", "The energies here count from a higher, metastable form."], "doubts": ["Some of these results are doubtful; see the notes after them."], "adsorption_energy_eV": {"r²SCAN+rVV10": -2.75, "rev-vdW-DF2": -2.28, "vdW-DF2": -1.73}, "agreement": "The 3 functionals agree on the sign. They span 1.02 eV, or 37% of r²SCAN+rVV10's value.", "lower_product_from_another_start": {"about": "So in r²SCAN+rVV10 the whole adsorbate is at best metastable. The barrier to this wasn't calculated and may be high, and other products may lie lower.", "binding": "It is split into C4F5 (bonded to the surface's Ni and Si) and F (bonded to the surface's Si). Within the adsorbate 1 C–F bond opened.", "energy_from_the_same_zero_eV": {"r²SCAN+rVV10": -4.71, "rev-vdW-DF2": -4.17, "vdW-DF2": -3.64}}, "log10_of_the_desorption_rate_per_s": {"about": "Only an estimate, which takes the binding energy for the barrier. Its prefactor of 1e16 per second is assumed, and could be off by two or three powers of ten. Each 0.1 eV of error in the energy is about another, and r²SCAN+rVV10 mostly binds too strongly, so the true rate is probably higher, and may lie outside the range. A reaction may come first.", "150 °C": {"r²SCAN+rVV10": -17, "range_over_the_functionals": [-17, -5]}, "300 °C": {"r²SCAN+rVV10": -8, "range_over_the_functionals": [-8, 1]}}, "in_r²SCAN+rVV10": {"geometry": {"about": "A bond here is a distance within 0.4 Å of the sum of two covalent radii, or 0.3 Å with H.", "binding": "2 of its C are each bonded to 1 Si of the surface.", "bonds_to_the_surface": {"adsorbate C (which had bonds to 1 C and 2 F) to surface Si": {"ang": [1.97, 1.98], "bond_index_ICOBI": [0.74, 0.75]}}, "height_of_its_lowest_C_over_the_outermost_Ni_and_Si_ang": 1.99, "its_most_changed_bonds_free_and_adsorbed_ang": {"C–C": [[1.333, 1.508], [1.333, 1.494], [1.437, 1.337]], "C–F": [[1.309, 1.381], [1.308, 1.378], [1.312, 1.375], [1.312, 1.373]]}, "largest_move_in_the_slab_but_for_H_ang": {"Si": 0.13}, "shortest_distance_to_its_periodic_images_ang": 5.5}, "parts_of_the_energy_eV": {"straining_the_slab": 0.11, "straining_the_adsorbate": 3.36, "between_its_periodic_images_without_the_slab": 0.0, "joining_the_two_in_those_shapes": -6.22}, "rVV10's_term_within_the_whole_eV": -0.52, "bader_charges_e": {"net_on_the_adsorbate's_atoms": -1.54, "at_its_closest_bonds_before_and_after": {"adsorbate C (which had bonds to 1 C and 2 F)": [1.26, 0.62], "surface Si": [0.28, 0.83]}}, "dipole_of_the_free_adsorbate_debye": 1.0, "work_function_clean_and_covered_eV": [4.81, 5.31], "structure": {"about": "In Å, from the slab's nearest atom, with z along the outward normal.", "cell_ang": [[10.179, 0.0, 0.0], [0.0, 11.095, 0.0], [0.0, 0.0, 28.0]], "adsorbate": ["F 0.23 1.99 1.94", "C 0.32 0.62 1.84", "F -0.70 0.12 2.62", "C 1.62 0.16 2.41", "F 1.57 -1.08 2.89", "C 2.80 0.80 2.40", "F 3.85 0.15 2.90", "C 3.11 2.17 1.85", "F 4.48 2.30 1.91", "F 2.61 3.13 2.70"], "nearest_atoms_of_the_slab": ["Si 0.00 0.00 0.00", "Si 2.56 2.64 0.01", "Ni 0.86 4.14 -0.11", "Ni 5.94 4.10 -0.12", "Si 5.10 -0.11 -0.21", "Ni -1.68 -1.53 -0.10", "Ni 0.87 -2.26 -0.24", "Ni 3.42 4.90 -0.24", "Ni 3.38 -1.51 -0.14", "Si -2.53 2.69 -0.13", "Ni 1.00 1.61 -1.48", "Si 4.41 3.22 -1.52", "Ni 3.52 1.01 -1.51", "Si -0.60 3.24 -1.55", "Ni -1.55 1.03 -1.45", "Ni 6.06 1.60 -1.50", "Si 1.86 -0.59 -1.52"]}}, "as_the_other_functionals_relaxed_it": {"rev-vdW-DF2": {"lattice_longer_by_percent": 0.9, "binding": "2 of its C are each bonded to 1 Si of the surface. Within the slab 4 Ni–Si bonds formed.", "bond_from_its_C_to_Si_ang": 1.98, "clean_slab's_largest_move_from_r²SCAN+rVV10's_scaled_one_ang": 0.5}, "vdW-DF2": {"lattice_longer_by_percent": 4.0, "bond_from_its_C_to_Si_ang": 2.0, "clean_slab's_largest_move_from_r²SCAN+rVV10's_scaled_one_ang": 0.5}}, "orbital_levels_from_the_vacuum_eV": {"about": "An empty level within 1.2 eV of the vacuum is left out.", "r²SCAN+rVV10": {"free_adsorbate": {"highest_filled": -6.39, "lowest_empty": -1.8}}}, "notes_on_the_results": {"doubts": ["In rev-vdW-DF2 an atom of the slab far from the adsorbate moved by 0.5 Å, so that value may depend on the size of the cell, and compare two forms of the slab."]}, "runs_below": "They are those on the slab with its adsorbate, and any that ran out of memory. The references' had like inputs, and are left out with their warnings. The first steps were stopped after six on purpose, which the DFT code can call a failure.", "run_times": ["relaxations with a learned potential, and not DFT (90 atoms): 25 s on one shared H100.", "search for poses with the learned potential PET-MAD-S 1.6.0 and D3 (90 atoms): 1,378 s on 16 vCPUs (AMD EPYC).", "r²SCAN+rVV10 first steps from several poses in the DFT code, 4 runs (90 atoms): 454 to 1,426 s each on 8 vCPUs (AMD EPYC, Intel Xeon).", "r²SCAN+rVV10 relaxation, 2 runs (90 atoms): 289 to 971 s each on 8 vCPUs (AMD EPYC).", "run in the DFT code that needed more memory: 1,502 s on 8 vCPUs (Intel Xeon).", "r²SCAN+rVV10 single point (90 atoms): 483 s on 16 vCPUs (AMD EPYC).", "r²SCAN+rVV10 single point (90 atoms): 895 s on 8 vCPUs (Intel Xeon).", "rev-vdW-DF2 relaxation, 2 runs (90 atoms): 410 to 477 s each on 8 vCPUs (Intel Xeon).", "rev-vdW-DF2 single point, 2 runs (90 atoms): 188 to 251 s each on 8 vCPUs (Intel Xeon).", "vdW-DF2 relaxation, 2 runs (90 atoms): 239 to 491 s each on 8 vCPUs (AMD EPYC, Intel Xeon).", "vdW-DF2 single point, 2 runs (90 atoms): 101 to 303 s each on 8 vCPUs (AMD EPYC, Intel Xeon)."]}